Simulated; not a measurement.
{"formula": "PrSbTe", "space_group": "P4/nmm", "property": "vacancy", "of": {"defect": "Pr vacancy", "charge": 0}, "method": {"name": "r²SCAN+rVV10 supercell, relaxed in a fixed cell", "program": "our DFT code", "known_error": "In 25 pure metals the vacancy's energy was 0.3 eV from the measured one on average and up to 1.1 eV off; no alloy or metallic compound was checked, and of magnetic compounds only two oxides, whose O vacancies were 0.3 and 0.9 eV too high."}, "notes": ["It is in a supercell of 60 atoms that repeats every 13.7 Å.", "The 4f electrons of Pr are held in the core, so a vacancy's electrons or holes can't change their number here. If they do in the real crystal, the vacancy takes less energy.", "In the compound the chemical potential of Pr is at most its element's, and wherever it is lower, the vacancy costs less by as much.", "The values leave out spin–orbit coupling.", "The remaining notes are on the crystal's structure and ground state.", "Pr is calculated as trivalent, with its 4f electrons held in the core, so their moment and levels are left out. Its PAW file is pslibrary's, regenerated with an added f projector that was set by agreement with VASP.", "The ground state's values with spin–orbit coupling are our DFT code's without it, plus the changes that VASP finds in r²SCAN, since our DFT code can't add it with our PAW files that hold 4f electrons in the core."], "values": {"formation_energy_with_its_atom_put_in_its_element_eV": 6.51, "the_same_with_no_atom_moved_eV": 6.62, "element_as": "double hcp Pr (space group P6_3/mmc)", "change_of_net_moment_without_4f_moments_muB": 0.0}, "structure": {"origin_choice": 2, "cell": {"a": 4.341, "c": 9.627}, "sites": [["Pr", "2c", 0.25, 0.25, 0.2758], ["Sb", "2a", 0.75, 0.25, 0], ["Te", "2c", 0.25, 0.25, 0.6233]], "relaxed_in": "r²SCAN+rVV10", "starting_structure": "a calculated one from the Materials Project"}, "ground_state": {"method": "r²SCAN+rVV10", "program": "our DFT code", "energy_above_hull_meV_per_atom": 0, "magnetic_order_without_4f_moments": "none"}, "notes_on_the_results": {"notes": ["Relaxing moves the nearest atoms: 5 Te by 0.02 Å inwards on average; 4 Sb by 0.04 Å inwards.", "A learned potential (PET-OMat) gave DFT its first guess, and found no other low minimum by pushing the atoms around this vacancy."]}, "run_times": {"this_property": ["The learned potential PET-OMat, relaxations of a supercell with a vacancy (59 atoms, 1 defect position): 31 s on 16 vCPUs (AMD EPYC).", "Our DFT code, r²SCAN+rVV10 relaxation in a fixed cell, 2 runs (2×2×2 k-mesh, 4 steps): 26 s (60 atoms) and 34 s (59 atoms) on 16 vCPUs (AMD EPYC).", "Our DFT code, r²SCAN+rVV10 single point, 4 runs (59 atoms): from 24 s (2×2×2 k-mesh) to 51 s (3×3×3 k-mesh) on 16 vCPUs (AMD EPYC), summing to 2.8 min.", "Our DFT code, r²SCAN+rVV10 single point, 2 runs (6 atoms): 6 s (80 k-points) and 9 s (270 k-points) on 4 vCPUs (AMD EPYC).", "Together these used 70 vCPU-minutes.", "Its runs, timed or not, include those on the perfect crystal, but not any shared ones behind its element's energy."]}}